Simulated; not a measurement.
{"formula": "Sr2AgGa4Sn3", "space_group": "P-4m2", "property": "orbital make-up of the electronic states", "method": {"name": "r²SCAN, with Löwdin's projections of the states", "program": "our DFT code", "known_error": "In our tests on 61 crystals, our DFT code and VASP agreed within 0.05 eV on a centre and 1 point on a share nine times in ten, but another choice of orbitals often changes a share by 10 to 60% of itself, and typically moves a centre by 0.1 eV, or by 0.3 for an early metal's d and 0.7 for a metal's p."}, "notes": ["Our DFT code projects the states on free atoms' orbitals, made orthogonal by Löwdin's method, and our own script averages over energy, so counts and shares are approximate.", "A shell's centre is the mean energy of the middle 80% of its filled states, over all its element's atoms, and its marks are the means around their 10% and 90% points. Its count includes its share of the bonds, so a formally empty shell has one too.", "Energies are from the Fermi level, and states are counted down to −12 eV, or −17 for Ga 4s, Ga 4p, Sn 5s and Sn 5p. A shell may have gaps between its marks, so its centre is a mean and needn't be a level. Weight in a distant band can pull a mark far out, and the centre too.", "Densities of states are of both spins, and are converged to about 5%, except beside narrow peaks and in dips. Those at the Fermi level are averaged over about 0.1 eV, so beside a steep edge they take in its tail.", "The rest of the states lies in shells that aren't named, such as most elements' outer s, or in no orbital, as between the atoms. Most metals' empty p shells aren't projected on, so their neighbours' counts and shares take in part of that weight.", "The empty d shell of Sr is projected on for the shares, and not for the counts.", "The d shell of Sr is wide enough to take in part of the neighbours' states, so its weight at the Fermi level can be too high.", "These states are calculated without spin–orbit coupling, which would split Sn 5p.", "The remaining notes are on the crystal's structure and ground state.", "r²SCAN puts grey tin, the reference for Sn, about 0.1 eV per atom too far below white tin, the metal (against the real difference in Mehl et al., arXiv:2010.07168). So a metal's formation energy can be about 0.1 eV too high for each Sn atom, as our fit to measured intermetallics also finds, with a wide scatter. That changes its energy above the hull only where elemental Sn is a competing phase."], "values": {"filled_shells": {"Ag 4d": {"electrons_per_atom": 9.8, "centre_eV": -5.09, "lower_mark_eV": -5.7, "upper_mark_eV": -4.3}, "Ga 4s": {"electrons_per_atom": 1.3, "centre_eV": -6.4, "lower_mark_eV": -9.9, "upper_mark_eV": -1.5}, "Ga 4p": {"electrons_per_atom": 2.3, "centre_eV": -3.41, "lower_mark_eV": -8.6, "upper_mark_eV": -0.7}, "Sn 5s": {"electrons_per_atom": 1.3, "centre_eV": -7.93, "lower_mark_eV": -10.3, "upper_mark_eV": -3.0}, "Sn 5p": {"electrons_per_atom": 2.9, "centre_eV": -3.51, "lower_mark_eV": -7.4, "upper_mark_eV": -1.0}}, "states_at_the_fermi_level_per_eV_per_atom": 0.36, "mean_states_per_eV_per_atom_in_ranges_from_the_fermi_level": {"−1.5 to 0 eV": 0.34, "−0.3 to 0 eV": 0.31, "0 to 0.3 eV": 0.28, "0 to 1.5 eV": 0.41}, "shares_at_the_fermi_level_percent": {"Ga 4p": 38, "Sr 4d": 17, "Sn 5p": 16, "Ga 4s": 13, "Sn 5s": 6, "Ag 4d": 2, "the rest": 8}, "states_at_the_fermi_level_per_eV_per_atom_of_its_element": {"Sr 4d": 0.3, "Ag 4d": 0.061, "Ga 4s": 0.11, "Ga 4p": 0.33, "Sn 5s": 0.075, "Sn 5p": 0.2}}, "structure": {"cell": {"a": 4.79, "c": 10.902}, "sites": [["Sr", "2g", 0, 0.5, 0.2443], ["Ag", "1a", 0, 0, 0], ["Ga", "1c", 0.5, 0.5, 0.5], ["Ga", "1d", 0, 0, 0.5], ["Ga", "2g", 0, 0.5, 0.8753], ["Sn", "1b", 0.5, 0.5, 0], ["Sn", "2g", 0, 0.5, 0.6294]], "relaxed_in": "r²SCAN", "starting_structure": "a calculated one from the Alexandria database"}, "ground_state": {"method": "r²SCAN", "program": "our DFT code", "energy_above_hull_meV_per_atom": 90, "magnetic_order": "none"}, "notes_on_the_results": {"notes": ["Within 1.5 eV of the Fermi level the density of states, per eV and atom and averaged over about 0.1 eV, is highest (0.57) at +0.75 eV. Within 1.5 eV of the Fermi level it is lowest (0.17) at −0.30 eV."]}, "run_times": {"this_property": ["Our DFT code, r²SCAN single point with density of states, 2 runs (10 atoms, 256 k-points, 1,176-point k-mesh for the density of states): 34 to 37 s each on 16 vCPUs (AMD EPYC).", "Of these, the runs added for the analysis of the shells (methods run: r²SCAN) used 9.9 vCPU-minutes.", "Of these, the runs added for the analysis of the Fermi level (methods run: r²SCAN) used 9.1 vCPU-minutes.", "A calculation may also rest on runs that weren't added for it."]}}